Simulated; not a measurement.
{"formula": "Hf8C3N2", "space_group": "C2/m", "property": "plasma frequency and Fermi velocity", "method": {"name": "r²SCAN", "program": "The DFT code and BoltzTraP2 26.3.1", "known_error": "In our tests on 28 metals, its plasma frequencies missed the measured ones by 13% in the median and were mostly too high, most of all in the magnets Fe and FeSn, at 1.7 and 2.6 times the measured."}, "notes": ["BoltzTraP2 interpolated the bands from 743 irreducible k-points. The sums over the Fermi surface are at 300 K, without spin–orbit coupling. The plasma frequency is Drude's, unscreened. All electrons are taken to have one mean free path λ, which isn't calculated. Correlations that make electrons heavier are left out."], "values": {"plasma_frequency_eV": 2.96, "rms_fermi_velocity_1e5_m_per_s": 3.64, "resistivity_times_mean_free_path_1e-16_ohm_m2": 21.6, "lowest_plasma_frequency_eV": 2.55, "highest_plasma_frequency_eV": 3.39, "resistivity_times_mean_free_path_along_best_axis_1e-16_ohm_m2": 17.2, "resistivity_times_mean_free_path_along_worst_axis_1e-16_ohm_m2": 25.1}, "structure": {"cell": {"a": 11.225, "b": 6.47, "c": 5.648, "beta": 110.08}, "sites": [["Hf", "4i", 0.1223, 0, 0.7447], ["Hf", "4i", 0.3753, 0, 0.2664], ["Hf", "8j", 0.1241, 0.244, 0.2617], ["C", "2a", 0, 0, 0], ["C", "4h", 0, 0.2505, 0.5], ["N", "4i", 0.2496, 0, 0.4987]], "relaxed_in": "r²SCAN", "starting_structure": "a calculated one from the Alexandria database"}, "ground_state": {"method": "r²SCAN", "program": "dft", "energy_above_hull_meV_per_atom": 19, "magnetic_order": "none"}, "notes_on_the_results": {"notes": ["The plasma frequency is 3.39 eV at 7° from a, 2.88 along b and 2.55 at 7° from the normal to the ab plane, with a root mean square of 2.96. On their own k-mesh, these sums have 0.37 states per eV and atom at the Fermi level.", "The resistivity times λ is 17.2 × 10⁻¹⁶ Ω m² at 12° from a, 24.4 at 12° from the normal to the ab plane and 25.1 along b, with a harmonic mean of 21.6."]}, "run_times": {"this_property": ["r²SCAN single point with band energies, 5 runs (13 atoms, 216 k-points): from 15 s (bands at 116 k-points) to 33 s (bands at 743 k-points) on 16 vCPUs (AMD EPYC), summing to 2.1 min.", "BoltzTraP2, band interpolation and Boltzmann transport, 3 runs (13 atoms, 5 bands): from 3 s (281 irreducible k-points) to 5 s (743 irreducible k-points) on 4 vCPUs (Intel Xeon), summing to 12 s.", "Together these used 35 vCPU-minutes."]}}